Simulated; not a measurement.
{"subject": "Diffusion of one Ru adatom on TiN(111), with a full layer of F in the places of the next N", "series": ["Adatoms on TiN(111), with a full layer of F in the places of the next N, in which the adatom changes"], "substrate": "The cell has Ti₄₈F₁₂N₃₆O₁₂ and one adatom, in 10.35 × 10.35 Å at 120°, and is 24.9 Å high. The slab was cut from the bulk crystal, with 7 atomic layers, of which 4 are Ti. The lowest 3 are held at the bulk's places. A held layer of O covers its back. Its lattice constants are r²SCAN+rVV10's. The full, ordered layer is an idealised ending. The clean slab was relaxed in each semilocal method, also from one random shake, which found nothing lower by over 0.02 eV.", "method": {"r²SCAN+rVV10": "Plane-wave PAW in the DFT code, with a cutoff of 570 eV (the middle of a smooth one), 3 × 3 k-points centred on Γ, Gaussian smearing of 0.15 eV extrapolated to zero, and a dipole correction. Sites and saddles were run without spin, unless a test of each found a lower magnetic state. Each site and saddle is converged to 0.03 eV/Å on DFT's own forces, and each saddle's DFT curvature along its path is negative or nearly zero, unless a doubt says otherwise. Forces had an SCF tolerance of 1e-6 eV an atom, which is looser than the default. Each energy had the default, and the program's search for lower electronic states.", "rev-vdW-DF2": "Converged in the same way in the same cell, with a cutoff of 510 eV. Its points began at r²SCAN+rVV10's, and it had no search of its own for other sites or paths.", "RPBE": "Converged in the same way in the same cell, with a cutoff of 510 eV. Its points began at r²SCAN+rVV10's, and it had no search of its own for other sites or paths.", "search": "The learned potential PET-MAD-S v1.6.0 and then PET-OMAD-S v1.0.0, corrected to this case's 11 r²SCAN+rVV10 points, proposed the structures. From 6 unlike places it found 1 site and traced 2 paths between sites. Exchange with the surface's atoms isn't covered. Every energy here is DFT's, but which sites a saddle joins, and the stability of each point in other directions, rest on that corrected potential.", "left_out": "The energies have no zero-point or thermal part, and no spin–orbit coupling. The cell is neutral, and the surface has no defects but those named."}, "known_errors": ["Against 87 measured barriers on flat faces, mostly of metals, r²SCAN+rVV10's median error is 26% (0.08 eV), more often too high than too low, which misses our mark of 20%. Between cases that share an adatom or a substrate and differ by over 0.1 eV, it has the right order in 169 of 186 pairs, with a mean error of 47% of the mean difference. The measurements have errors too, and those of different laboratories sometimes differ severalfold. Only 9 of them aren't on metals (Ge(001), Si(001), TiO2(110), graphene), and there the median error is 31% (0.09 eV), or 26% in PBEsol.", "Against 26 measured adsorption energies of metal atoms, nearly all on metals, r²SCAN+rVV10's median error is 26% (0.53 eV; always guessing the measured median gives 15%), and it binds too strongly in 21. That misses our mark of 10%.", "A harder search from other starts, begun on another potential, was made for 19 random cases of this sort (4 slower ones, on the less symmetric faces above all, had not ended, and may do worse). It changed 1 of 18 barriers by over 0.03 eV (+0.12 eV), and 3 more had a value in only one of the searches. Rearranged structures are only met by chance, and it met one over 0.1 eV below the usual search's lowest in 4 of those cases. In one its lowest site was 0.1 eV (3%) lower.", "Thicker or wider slabs of this sort weren't tried with an adatom."], "meanings": "An adsorption energy is from the clean slab and the free atom, and is negative where the atom binds. A barrier for hopping is the highest saddle on the lowest route that was found from the adatom's lowest site to a copy of it, less that site's energy. A structure counts as rearranged, and not as a site, if an atom of the slab has left its place, or if the adatom lies over 2 Å below where it would touch the slab from above (by covalent radii). The capping F isn't counted in that height, so a site may lie between the caps or under them. At a site no such F has come off the slab.", "energies_eV": {"barrier for hopping, in the easiest direction": {"r²SCAN+rVV10": 1.102, "rev-vdW-DF2": 1.093, "RPBE": 1.118}, "adsorption energy": {"r²SCAN+rVV10": -2.599, "rev-vdW-DF2": -3.014, "RPBE": -1.929}}, "agreement_between_methods": ["The barrier for hopping spans 0.025 eV among these 3 methods, or 2% of their mean size.", "The adsorption energy spans 1.085 eV among these 3 methods, or 43% of their mean size.", "They agree on the sign of each energy that more than one of them gives."], "rates_per_second": {"about": "At 25, 100, 250 and 400 °C, for crossing one copy of that saddle from the site that its barrier counts from, by transition-state theory with no tunnelling or recrossing. Every method takes r²SCAN+rVV10's prefactors, which treat the adatom alone, on a held slab, as a quantum harmonic oscillator. The prefactors haven't been checked against measurements, and an error of 0.1 eV in a barrier changes a rate 49-fold at 25 °C and 5.6-fold at 400 °C.", "hopping, in the easiest direction": {"prefactor": "5.8e12, 5.7e12, 5.6e12, 5.6e12 (from vibrations of 4.6, 6.1 and 7.2 THz at the site, and 5.8 and 6.3 THz across the saddle)", "r²SCAN+rVV10": "1.4e-6, 7.5e-3, 1.4e2, 3.2e4", "rev-vdW-DF2": "1.9e-6, 9.9e-3, 1.7e2, 3.7e4", "RPBE": "7.3e-7, 4.5e-3, 9.6e1, 2.4e4", "fastest_over_slowest": "2.6, 2.2, 1.7, 1.5"}}, "routes_in_r²SCAN+rVV10": {"barrier for hopping, in the easiest direction": "Routes of this height span the whole plane. On the corrected potential one of them has 2 moves, of 1.8 and 1.2 Å, and advances by (2.6, 1.5) Å."}, "sites_and_saddles_in_r²SCAN+rVV10": {"lowest site": {"nearest_neighbours_A": "2 F at 2.10, 1 Ti at 2.14", "height_over_the_clean_slab's_outermost_atom_A": 0.58, "most_displaced_atom_of_the_slab": "F, by 0.83 Å", "adatom's_Bader_charge_e": -0.05, "adatom's_Hirshfeld_moment_muB": 0.0, "change_in_the_work_function_eV": -0.1, "atoms_around_the_adatom_A": "Ru 0.00 0.00 0.00; F -0.10 2.09 -0.08; F -0.10 -2.09 -0.08; Ti 1.07 0.00 -1.85; Ti -1.41 1.40 -1.66; Ti -1.41 -1.40 -1.66; F -2.71 0.00 -0.49; F 2.94 0.00 -0.66; N -0.69 0.00 -2.98; Ti 0.97 2.91 -1.74; Ti 0.97 -2.91 -1.74; N 1.94 1.52 -2.93; N 1.94 -1.52 -2.93; F -2.46 2.99 -0.63; F -2.46 -2.99 -0.63; F 2.76 2.97 -0.58; F 2.76 -2.97 -0.58; N -0.70 2.97 -2.88; N -0.70 -2.97 -2.88"}, "saddle of the hop": {"energy_over_the_lowest_site_eV": 1.102, "nearest_neighbours_A": "1 F at 1.99, 1 Ti at 2.12", "height_over_the_clean_slab's_outermost_atom_A": 0.71, "most_displaced_atom_of_the_slab": "F, by 1.31 Å, with its neighbours 1 Ru at 1.99, 2 Ti at 2.12 Å", "adatom's_Bader_charge_e": -0.12, "adatom's_Hirshfeld_moment_muB": 0.0, "change_in_the_work_function_eV": -0.32, "adatom's_rough_share_of_the_motion_along_the_path": 0.79, "atoms_around_the_adatom_A": "Ru 0.00 0.00 0.00; F -0.99 1.71 -0.27; Ti 0.46 -0.80 -1.90; F -0.34 -2.52 -0.69; F 2.35 -0.97 -0.69; Ti -2.00 0.65 -1.81; Ti 0.44 2.06 -1.81; F -3.06 -0.88 -0.70; F 2.29 2.21 -0.70; N -1.24 -0.84 -3.04; N 1.35 0.66 -3.04; Ti -2.09 -2.33 -1.96; Ti 3.07 0.64 -1.96; N -1.24 2.15 -3.01; F -0.33 3.86 -0.74; F -3.18 2.22 -0.74; N 1.36 -2.36 -3.05"}}, "clean_surface": {"work_function_eV": {"r²SCAN+rVV10": 4.28, "rev-vdW-DF2": 4.67, "RPBE": 4.54}, "top_layer's_d_band_centre_from_the_Fermi_level_eV": {"r²SCAN+rVV10": {"Ti": 0.63}}}, "free_atom": {"moment_muB": {"r²SCAN+rVV10": 4.0, "rev-vdW-DF2": 4.0, "RPBE": 4.0}}, "run_times": ["r²SCAN+rVV10 relaxation of a clean slab (108 atoms): 615 s on 16 vCPUs (AMD EPYC).", "search for sites and paths on the learned potential PET-MAD-S v1.6.0 (109 atoms): 262 s on 8 vCPUs (AMD EPYC).", "r²SCAN+rVV10 single points that steer the search in the DFT code, 2 runs (109 atoms): 237 to 441 s each on 16 vCPUs (AMD EPYC).", "search for sites and paths on the learned potential PET-OMAD-S v1.0.0, corrected to the DFT points so far, 3 runs (109 atoms): 143 to 170 s each on 8 vCPUs (AMD EPYC, Intel Xeon).", "r²SCAN+rVV10 points that settle a minimum, and its search for lower states, in the DFT code (109 atoms): 996 s on 16 vCPUs (AMD EPYC).", "r²SCAN+rVV10 points that settle a saddle, and its search for lower states, in the DFT code (109 atoms): 2,081 s on 16 vCPUs (Intel Xeon Platinum 8488C).", "r²SCAN+rVV10 single point of a clean slab, with the search for lower states, in the DFT code (108 atoms): 613 s on 16 vCPUs (AMD EPYC).", "r²SCAN+rVV10 states of a free atom in the DFT code (1 atoms): 60 s on 8 vCPUs (AMD EPYC).", "r²SCAN+rVV10 single points for the adatom's vibrations in the DFT code, 2 runs (109 atoms): 399 to 835 s each on 16 vCPUs (AMD EPYC, Intel Xeon).", "rev-vdW-DF2 relaxation of a clean slab, 2 runs (108 atoms): 41 to 285 s each on 16 vCPUs (AMD EPYC).", "rev-vdW-DF2 single point of a clean slab, with the search for lower states, in the DFT code (108 atoms): 246 s on 16 vCPUs (AMD EPYC).", "rev-vdW-DF2 states of a free atom in the DFT code (1 atoms): 30 s on 8 vCPUs (AMD EPYC).", "rev-vdW-DF2 points that settle a minimum, and its search for lower states, in the DFT code (109 atoms): 502 s on 16 vCPUs (AMD EPYC).", "rev-vdW-DF2 points that settle a saddle, and its search for lower states, in the DFT code (109 atoms): 346 s on 16 vCPUs (AMD EPYC 9R45).", "RPBE relaxation of a clean slab, 2 runs (108 atoms): 29 to 284 s each on 16 vCPUs (AMD EPYC).", "RPBE single point of a clean slab, with the search for lower states, in the DFT code (108 atoms): 239 s on 16 vCPUs (AMD EPYC).", "RPBE states of a free atom in the DFT code (1 atoms): 18 s on 8 vCPUs (AMD EPYC).", "RPBE points that settle a minimum, and its search for lower states, in the DFT code (109 atoms): 497 s on 16 vCPUs (AMD EPYC).", "RPBE points that settle a saddle, and its search for lower states, in the DFT code (109 atoms): 364 s on 16 vCPUs (AMD EPYC 9R45)."]}